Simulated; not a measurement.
{"formula": "MgI2", "space_group": "P-3m1", "property": "dielectric response", "method": {"name": "r²SCAN perturbation theory for the field, and r²SCAN+rVV10 finite displacements for the vibrations, at 0 K", "program": "dft", "known_error": "In our tests against measurements, in r²SCAN, electronic permittivities of main-group and closed-shell compounds were typically 4% too high (65 crystals), and static ones under 20 were 4% off (85, mostly measured at room temperature)."}, "notes": ["The indices and the reflectance, at normal incidence, hold well below the gap and above the vibrations, and the polarisability is by Clausius and Mossotti's relation. A single permittivity is a mean over directions, and the single index and the reflectance follow from the mean electronic permittivity. The principal indices are listed lowest first, and the birefringence is their spread.", "Tensors have x along a and y in the plane of a and b, and a Born tensor is that of the atom at its site's listed position, with a row for each direction of the field.", "The listed frequencies are harmonic, at Γ and transverse, with each degenerate set given once. Stability away from Γ wasn't calculated.", "The values leave out spin–orbit coupling.", "The remaining notes are on the crystal's structure and ground state.", "The gap of a halide in r²SCAN+rVV10 is typically 25 to 35% too narrow, by our tests.", "With spin–orbit coupling a gap in r²SCAN+rVV10 is usually too narrow, so it needn't be nearer the real one than the gap without."], "values": {"static_permittivity": 7.14, "electronic_permittivity": 3.97, "ionic_permittivity": 3.17, "refractive_index": 1.99, "principal_refractive_indices": [1.919, 2.027, 2.027], "birefringence": 0.108, "reflectance_below_the_gap": 0.11, "electronic_polarisability_Å3_per_formula_unit": 12.2, "static_permittivity_tensor": [[8.47, 0, 0], [0, 8.47, 0], [0, 0, 4.49]], "electronic_permittivity_tensor": [[4.11, 0, 0], [0, 4.11, 0], [0, 0, 3.68]], "born_charges_e": [{"site": "Mg", "mean": 2.19, "tensor": [[2.48, 0, 0], [0, 2.48, 0], [0, 0, 1.61]]}, {"site": "I", "mean": -1.09, "tensor": [[-1.24, 0, 0], [0, -1.24, 0], [0, 0, -0.81]]}], "infrared_active_frequencies_cm-1": [174, 264], "permittivity_that_each_adds": [2.9, 0.27], "other_optical_frequencies_cm-1": [67, 112], "highest_polar_longitudinal_frequency_cm-1": 291}, "structure": {"cell": {"a": 4.154, "c": 6.881}, "sites": [["Mg", "1a", 0, 0, 0], ["I", "2d", "1/3", "2/3", 0.2425]], "relaxed_in": "r²SCAN+rVV10", "starting_structure": "a measured one from the Crystallography Open Database"}, "ground_state": {"method": "r²SCAN+rVV10", "program": "dft", "energy_above_hull_meV_per_atom": 0, "magnetic_order": "none"}, "notes_on_the_results": {"notes": ["Of the 3.17 that the ions add to the mean permittivity, 2.90 comes from the vibration at 174 cm⁻¹ (kinetic energy 91% Mg) and 0.27 from that at 264 cm⁻¹ (91% Mg). The polar vibrations' mean frequency, weighted by what each adds and taken over inverse squares, is 179 cm⁻¹.", "The lowest optical vibration's kinetic energy is 100% I, and the highest one's 91% Mg.", "The structure's symmetry forbids piezoelectricity."]}, "run_times": {"this_property": ["r²SCAN+rVV10 finite-difference Γ-point phonons with their ground state (3 atoms, 144 k-points): 15 s on 4 vCPUs (AMD EPYC).", "r²SCAN DFPT permittivity and Born charges with their ground state (3 atoms, 144 k-points, further k-points of its own for the field's response): 12 s on 4 vCPUs (AMD EPYC).", "Together these used 1.8 vCPU-minutes."]}}